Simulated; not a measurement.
{"material": "amorphous Zr₀.₈Sc₀.₂O₁.₉ on Ge", "family": "amorphous insulators on silicon, germanium and other cubic channels", "design": {"channel": "Ge", "host": "Zr", "guest": "Sc", "share": 0.2, "nitrogen": 0}, "what": "one periodic stack of amorphous Zr₀.₈Sc₀.₂O₁.₉ and Ge(001), with two interfaces", "formula": "Sc8Zr32Ge88O92", "method": "A stack is periodic, with two abrupt interfaces on Ge(001), and has no native oxide, interlayer, hydrogen or fixed charge. The insulator has just enough extra anions to take the electrons of the faces' cut bonds. The insulator was melted and quenched between the faces by the learned potential PET-MAD, with every mass set to 25 u, under restraints that keep the channel whole, its back bonds free of anions, the anions apart and the film unpolarised. Then r²SCAN relaxed it for up to about eight steps at one k-point, with the channel's inner planes held, and lined up the two sides by the potentials at their atoms. The insulator's edges are medians over 6 cells of the glass alone, which PET-MAD quenched and r²SCAN relaxed. They are from PBE0 with 1/ε∞ of exact exchange, in one snapshot of PET-MAD's zero-point and 300 K vibrations. The channel's edges are HSE06's at r²SCAN's lattice, with the valence edge raised as spin–orbit coupling raises r²SCAN's. The code is our DFT code, but for the channel's lattice and spin–orbit shift and the glass's ε∞, which are VASP's.", "check_against_measurements": {"summary": "This method failed its check, against internal photoemission from one group on 12 channels and photoemission from seven groups on silicon. Between channels, a change in the insulator's conduction edge over the channel's valence edge was 0.68 eV off (root mean square), where 0.5 was allowed and predicting no change gives 0.70. A change of insulator was 0.69 eV off for electrons, against 0.64, and 0.87 for holes, against 0.92. Without silica, both were about twice as far off as predicting no change. Against internal photoemission, the conduction edges of insulators other than silica lay 0.5 eV too low on silicon, on average, and 0.5 eV too high on germanium. Barriers for holes were 0.7 eV too high on average, and Al₂O₃'s and HfO₂'s on silicon 0.9 to 2.3 eV too high. Nine of the alloy channels weren't compared, SiGe among them. The channel's gap, which the barrier for electrons subtracts, is unchecked, as are the density, the permittivity and the bonds.", "properties": {}}, "caveats": ["The potential feels no long-range field, and it sets where the ions near the interface end up, and so the interface's dipole. Melting eight pairs again in r²SCAN moved their mean barriers by up to 0.7 eV, and the standard errors leave that out.", "A stack has a gap if r²SCAN gives it over 0.3 eV at its one k-point. The others are averaged in, and the mean is unsound if they are the majority.", "By our own rule, a cell is partly crystallised if its cations' strongest Bragg peak is over half a perfect crystal's. Glassy ones have 0.15 to 0.4 of it, and some lie between.", "The hybrid's gaps of these glasses can miss those of real films by about 2 eV either way. Silica's is 9.9 eV against a measured 8.9 (Afanas'ev and Stesmans, 2000)."], "this_stack": {"electron_barrier_ev": 2.676, "hole_barrier_ev": 2.431, "r2scan_gap_at_one_k_point_ev": 0.446}, "mean_of_all_stacks": {"electron_barrier_ev": 2.372, "hole_barrier_ev": 2.735, "percent_with_a_gap": 100.0}, "partly_crystallised": false, "strongest_bragg_peak_of_the_cations": 0.315, "mean_atom_of_the_channel_faces": {"bonds_to_insulator_anions": 2.0, "bonds_to_insulator_cations": 0.062, "bonds_along_the_face": 0.0, "share_with_under_four_bonds": 0.062}, "largest_force_left_ev_angstrom": 0.118, "quench_ps": 13.8, "structure_from_learned_potential": {"lattice_angstrom": [[11.361, 0.0, 0.0], [0.0, 11.361, 0.0], [0.0, 0.0, 29.926]], "sites_fractional": [["Ge", 0.9785, 0.9781, 0.4659], ["Ge", 0.2628, 0.2475, 0.4911], ["Ge", 0.9559, 0.4487, 0.482], ["Ge", 0.2546, 0.7626, 0.4856], ["Ge", 0.5331, 0.0453, 0.4693], ["Ge", 0.7528, 0.2408, 0.4608], ["Ge", 0.4789, 0.4722, 0.4807], ["Ge", 0.7735, 0.7602, 0.48], ["Ge", 0.1256, 0.3626, 0.4354], ["Ge", 0.3721, 0.1426, 0.4268], ["Ge", 0.1356, 0.8716, 0.4277], ["Ge", 0.3724, 0.6247, 0.435], ["Ge", 0.617, 0.3777, 0.4257], ["Ge", 0.8789, 0.1178, 0.4171], ["Ge", 0.6255, 0.8702, 0.4318], ["Ge", 0.8785, 0.6152, 0.4324], ["Ge", 0.0068, 0.2544, 0.3793], ["Ge", 0.255, 0.0034, 0.3808], ["Ge", 0.002, 0.7443, 0.3823], ["Ge", 0.2444, 0.4997, 0.3851], ["Ge", 0.4992, 0.2531, 0.3775], ["Ge", 0.7431, 0.9906, 0.3785], ["Ge", 0.4968, 0.7477, 0.3837], ["Ge", 0.7496, 0.5034, 0.3813], ["Ge", 0.125, 0.125, 0.3322], ["Ge", 0.375, 0.375, 0.3322], ["Ge", 0.125, 0.625, 0.3322], ["Ge", 0.375, 0.875, 0.3322], ["Ge", 0.625, 0.125, 0.3322], ["Ge", 0.875, 0.375, 0.3322], ["Ge", 0.625, 0.625, 0.3322], ["Ge", 0.875, 0.875, 0.3322], ["Ge", 0.0, 0.0, 0.2847], ["Ge", 0.25, 0.25, 0.2847], ["Ge", 0.0, 0.5, 0.2847], ["Ge", 0.25, 0.75, 0.2847], ["Ge", 0.5, 0.0, 0.2847], ["Ge", 0.75, 0.25, 0.2847], ["Ge", 0.5, 0.5, 0.2847], ["Ge", 0.75, 0.75, 0.2847], ["Ge", 0.125, 0.375, 0.2373], ["Ge", 0.375, 0.125, 0.2373], ["Ge", 0.125, 0.875, 0.2373], ["Ge", 0.375, 0.625, 0.2373], ["Ge", 0.625, 0.375, 0.2373], ["Ge", 0.875, 0.125, 0.2373], ["Ge", 0.625, 0.875, 0.2373], ["Ge", 0.875, 0.625, 0.2373], ["Ge", 0.0, 0.25, 0.1898], ["Ge", 0.25, 0.0, 0.1898], ["Ge", 0.0, 0.75, 0.1898], ["Ge", 0.25, 0.5, 0.1898], ["Ge", 0.5, 0.25, 0.1898], ["Ge", 0.75, 0.0, 0.1898], ["Ge", 0.5, 0.75, 0.1898], ["Ge", 0.75, 0.5, 0.1898], ["Ge", 0.125, 0.125, 0.1424], ["Ge", 0.375, 0.375, 0.1424], ["Ge", 0.125, 0.625, 0.1424], ["Ge", 0.375, 0.875, 0.1424], ["Ge", 0.625, 0.125, 0.1424], ["Ge", 0.875, 0.375, 0.1424], ["Ge", 0.625, 0.625, 0.1424], ["Ge", 0.875, 0.875, 0.1424], ["Ge", 0.0046, 0.996, 0.0956], ["Ge", 0.2523, 0.2549, 0.0917], ["Ge", 0.0093, 0.494, 0.093], ["Ge", 0.2538, 0.7488, 0.0941], ["Ge", 0.5048, 0.9957, 0.0943], ["Ge", 0.751, 0.2487, 0.0938], ["Ge", 0.502, 0.4998, 0.0892], ["Ge", 0.7529, 0.7418, 0.0916], ["Ge", 0.1308, 0.3758, 0.0389], ["Ge", 0.3897, 0.1325, 0.0477], ["Ge", 0.1322, 0.8785, 0.0473], ["Ge", 0.3708, 0.6294, 0.0418], ["Ge", 0.6356, 0.371, 0.0407], ["Ge", 0.8862, 0.1235, 0.0498], ["Ge", 0.6233, 0.8657, 0.0447], ["Ge", 0.8825, 0.6109, 0.0439], ["Ge", 0.0073, 0.2296, 0.9913], ["Ge", 0.2691, 0.0038, 0.0021], ["Ge", 0.0169, 0.7419, 0.0004], ["Ge", 0.2306, 0.5358, 0.9867], ["Ge", 0.5334, 0.2215, 0.993], ["Ge", 0.7515, 0.0015, 0.004], ["Ge", 0.476, 0.773, 0.9922], ["Ge", 0.8009, 0.4485, 0.9928], ["O", 0.6694, 0.1274, 0.4921], ["Sc", 0.3412, 0.6359, 0.8834], ["O", 0.2614, 0.6044, 0.6016], ["O", 0.5742, 0.7601, 0.8055], ["O", 0.7925, 0.8859, 0.785], ["O", 0.545, 0.8774, 0.6298], ["O", 0.4081, 0.8126, 0.8577], ["Zr", 0.1408, 0.0701, 0.8128], ["O", 0.7441, 0.5635, 0.6098], ["O", 0.9792, 0.8187, 0.95], ["O", 0.0527, 0.191, 0.7716], ["O", 0.3873, 0.5768, 0.821], ["O", 0.9591, 0.4608, 0.7763], ["O", 0.1544, 0.5041, 0.7093], ["O", 0.586, 0.4761, 0.6688], ["O", 0.3571, 0.0834, 0.5937], ["Zr", 0.5936, 0.802, 0.8759], ["Zr", 0.1789, 0.7448, 0.5832], ["O", 0.0259, 0.9696, 0.7751], ["Sc", 0.2335, 0.217, 0.9008], ["O", 0.6916, 0.9584, 0.8594], ["Zr", 0.4287, 0.1847, 0.8243], ["Zr", 0.4429, 0.9276, 0.575], ["O", 0.7592, 0.5719, 0.8127], ["O", 0.3662, 0.1187, 0.6754], ["O", 0.6211, 0.3209, 0.5981], ["O", 0.1979, 0.4417, 0.7892], ["Sc", 0.0212, 0.2701, 0.6391], ["O", 0.2737, 0.1772, 0.7831], ["Zr", 0.9715, 0.021, 0.5772], ["O", 0.6138, 0.7229, 0.7034], ["O", 0.5383, 0.6651, 0.6116], ["O", 0.3435, 0.3806, 0.7157], ["O", 0.6062, 0.1001, 0.6028], ["Zr", 0.6834, 0.0473, 0.7999], ["Zr", 0.9561, 0.2535, 0.8961], ["O", 0.2795, 0.7278, 0.7596], ["O", 0.7867, 0.7568, 0.6536], ["Zr", 0.7455, 0.2231, 0.6312], ["O", 0.9863, 0.8536, 0.8639], ["O", 0.4971, 0.2215, 0.7608], ["O", 0.8612, 0.8913, 0.4893], ["Zr", 0.0617, 0.4739, 0.8349], ["O", 0.8297, 0.686, 0.7394], ["O", 0.4292, 0.8892, 0.7183], ["O", 0.5957, 0.1626, 0.8492], ["Zr", 0.9337, 0.5152, 0.6017], ["O", 0.1714, 0.595, 0.8652], ["O", 0.031, 0.7075, 0.7833], ["Zr", 0.4604, 0.7632, 0.6716], ["O", 0.5008, 0.7381, 0.9365], ["O", 0.1049, 0.634, 0.9685], ["O", 0.2288, 0.7925, 0.9071], ["O", 0.8336, 0.1379, 0.5794], ["Zr", 0.7282, 0.5797, 0.6832], ["O", 0.5346, 0.5076, 0.5327], ["Sc", 0.7675, 0.5682, 0.8829], ["O", 0.0166, 0.678, 0.6041], ["O", 0.9492, 0.6085, 0.8644], ["Zr", 0.689, 0.7586, 0.5929], ["O", 0.8893, 0.1736, 0.6744], ["Zr", 0.5556, 0.3706, 0.7286], ["Zr", 0.261, 0.4857, 0.6502], ["Zr", 0.568, 0.5772, 0.8094], ["O", 0.2508, 0.0619, 0.9473], ["O", 0.9702, 0.4925, 0.5371], ["O", 0.0946, 0.4273, 0.6244], ["Zr", 0.0005, 0.5883, 0.7271], ["O", 0.7366, 0.4259, 0.7276], ["O", 0.655, 0.117, 0.9841], ["Zr", 0.1344, 0.8362, 0.7504], ["O", 0.5179, 0.9617, 0.9113], ["O", 0.4946, 0.5341, 0.7476], ["O", 0.8477, 0.3342, 0.4917], ["O", 0.7518, 0.6983, 0.5323], ["Zr", 0.1983, 0.3016, 0.7455], ["O", 0.3511, 0.617, 0.6834], ["Zr", 0.9977, 0.0844, 0.7191], ["O", 0.0956, 0.1258, 0.6099], ["Zr", 0.555, 0.486, 0.6], ["O", 0.8876, 0.3257, 0.967], ["O", 0.3541, 0.2934, 0.8655], ["O", 0.1203, 0.2237, 0.6914], ["O", 0.768, 0.9536, 0.9471], ["O", 0.6147, 0.395, 0.7991], ["O", 0.5839, 0.6052, 0.8754], ["Sc", 0.7001, 0.0283, 0.5555], ["O", 0.2433, 0.9314, 0.7929], ["Sc", 0.4094, 0.8496, 0.7878], ["O", 0.7623, 0.5235, 0.9455], ["O", 0.8974, 0.9336, 0.6951], ["Sc", 0.4906, 0.0658, 0.7232], ["O", 0.47, 0.0374, 0.5213], ["O", 0.9798, 0.093, 0.9576], ["O", 0.8297, 0.9096, 0.5864], ["Zr", 0.75, 0.8515, 0.7188], ["O", 0.907, 0.5436, 0.6736], ["O", 0.4939, 0.0128, 0.7935], ["Zr", 0.6426, 0.0906, 0.9086], ["O", 0.8215, 0.1324, 0.893], ["O", 0.6587, 0.0044, 0.7305], ["O", 0.0319, 0.0387, 0.516], ["Sc", 0.9592, 0.8075, 0.6486], ["Zr", 0.9234, 0.9792, 0.9107], ["O", 0.1387, 0.7063, 0.5181], ["O", 0.7809, 0.1952, 0.7865], ["Zr", 0.7915, 0.3731, 0.7918], ["Zr", 0.2313, 0.0267, 0.6416], ["O", 0.8671, 0.3493, 0.6175], ["O", 0.3964, 0.38, 0.6194], ["O", 0.3238, 0.8254, 0.5349], ["O", 0.5123, 0.2171, 0.9354], ["O", 0.8766, 0.3818, 0.8581], ["Zr", 0.8615, 0.7332, 0.8116], ["O", 0.0811, 0.8992, 0.6084], ["O", 0.6089, 0.877, 0.5491], ["O", 0.3664, 0.8892, 0.98], ["O", 0.1026, 0.3179, 0.8616], ["O", 0.3125, 0.5291, 0.9383], ["Zr", 0.4679, 0.2091, 0.6258], ["Zr", 0.0678, 0.7226, 0.8969], ["O", 0.1408, 0.9804, 0.6992], ["O", 0.5858, 0.2235, 0.6788], ["O", 0.0676, 0.7401, 0.6961], ["O", 0.3067, 0.8633, 0.6234], ["O", 0.099, 0.2777, 0.9438], ["O", 0.3692, 0.3665, 0.4922], ["Zr", 0.3175, 0.5552, 0.7542], ["Zr", 0.3434, 0.9305, 0.9059], ["O", 0.2972, 0.0694, 0.8627], ["O", 0.7668, 0.7442, 0.8725], ["O", 0.0466, 0.098, 0.872]]}, "structure_after_r2scan": {"lattice_angstrom": [[11.361, 0.0, 0.0], [0.0, 11.361, 0.0], [0.0, 0.0, 29.926]], "sites_fractional": [["Ge", 0.9798, 0.982, 0.4673], ["Ge", 0.2669, 0.2517, 0.4963], ["Ge", 0.953, 0.4488, 0.4848], ["Ge", 0.2517, 0.763, 0.4872], ["Ge", 0.5317, 0.0484, 0.471], ["Ge", 0.7512, 0.2415, 0.463], ["Ge", 0.4803, 0.4746, 0.4823], ["Ge", 0.7753, 0.7673, 0.4832], ["Ge", 0.1277, 0.3606, 0.4347], ["Ge", 0.3657, 0.1457, 0.427], ["Ge", 0.1355, 0.874, 0.429], ["Ge", 0.3706, 0.6249, 0.4367], ["Ge", 0.6166, 0.3784, 0.4273], ["Ge", 0.878, 0.1199, 0.4188], ["Ge", 0.6262, 0.8729, 0.4316], ["Ge", 0.8768, 0.6188, 0.4324], ["Ge", 0.006, 0.2547, 0.3795], ["Ge", 0.2545, 0.0036, 0.3808], ["Ge", 0.0037, 0.7456, 0.3831], ["Ge", 0.244, 0.4993, 0.3855], ["Ge", 0.4988, 0.2522, 0.3787], ["Ge", 0.7446, 0.9921, 0.3789], ["Ge", 0.4965, 0.7474, 0.3842], ["Ge", 0.7497, 0.5022, 0.3818], ["Ge", 0.125, 0.125, 0.3322], ["Ge", 0.375, 0.375, 0.3322], ["Ge", 0.125, 0.625, 0.3322], ["Ge", 0.375, 0.875, 0.3322], ["Ge", 0.625, 0.125, 0.3322], ["Ge", 0.875, 0.375, 0.3322], ["Ge", 0.625, 0.625, 0.3322], ["Ge", 0.875, 0.875, 0.3322], ["Ge", 0.0, 0.0, 0.2847], ["Ge", 0.25, 0.25, 0.2847], ["Ge", 0.0, 0.5, 0.2847], ["Ge", 0.25, 0.75, 0.2847], ["Ge", 0.5, 0.0, 0.2847], ["Ge", 0.75, 0.25, 0.2847], ["Ge", 0.5, 0.5, 0.2847], ["Ge", 0.75, 0.75, 0.2847], ["Ge", 0.125, 0.375, 0.2373], ["Ge", 0.375, 0.125, 0.2373], ["Ge", 0.125, 0.875, 0.2373], ["Ge", 0.375, 0.625, 0.2373], ["Ge", 0.625, 0.375, 0.2373], ["Ge", 0.875, 0.125, 0.2373], ["Ge", 0.625, 0.875, 0.2373], ["Ge", 0.875, 0.625, 0.2373], ["Ge", 0.0, 0.25, 0.1898], ["Ge", 0.25, 0.0, 0.1898], ["Ge", 0.0, 0.75, 0.1898], ["Ge", 0.25, 0.5, 0.1898], ["Ge", 0.5, 0.25, 0.1898], ["Ge", 0.75, 0.0, 0.1898], ["Ge", 0.5, 0.75, 0.1898], ["Ge", 0.75, 0.5, 0.1898], ["Ge", 0.125, 0.125, 0.1424], ["Ge", 0.375, 0.375, 0.1424], ["Ge", 0.125, 0.625, 0.1424], ["Ge", 0.375, 0.875, 0.1424], ["Ge", 0.625, 0.125, 0.1424], ["Ge", 0.875, 0.375, 0.1424], ["Ge", 0.625, 0.625, 0.1424], ["Ge", 0.875, 0.875, 0.1424], ["Ge", 0.0006, 0.9984, 0.096], ["Ge", 0.2475, 0.2583, 0.0929], ["Ge", 0.0069, 0.4967, 0.0932], ["Ge", 0.2504, 0.7515, 0.0943], ["Ge", 0.5011, 0.9985, 0.0964], ["Ge", 0.7483, 0.2497, 0.0941], ["Ge", 0.4986, 0.5026, 0.0904], ["Ge", 0.7499, 0.7441, 0.0929], ["Ge", 0.1233, 0.3741, 0.0385], ["Ge", 0.3797, 0.1291, 0.0506], ["Ge", 0.1249, 0.8792, 0.0471], ["Ge", 0.3678, 0.6321, 0.0421], ["Ge", 0.6269, 0.3724, 0.0423], ["Ge", 0.8811, 0.1236, 0.0493], ["Ge", 0.6181, 0.8707, 0.0476], ["Ge", 0.8761, 0.6136, 0.0449], ["Ge", 0.9962, 0.229, 0.9912], ["Ge", 0.2656, 0.9993, 0.0037], ["Ge", 0.0065, 0.7448, 0.001], ["Ge", 0.2229, 0.5398, 0.9888], ["Ge", 0.5153, 0.2237, 0.9973], ["Ge", 0.7367, 0.0107, 0.0066], ["Ge", 0.4748, 0.7792, 0.9956], ["Ge", 0.7913, 0.4515, 0.996], ["O", 0.6663, 0.128, 0.4947], ["Sc", 0.3246, 0.6348, 0.8827], ["O", 0.2587, 0.6068, 0.6033], ["O", 0.5644, 0.7635, 0.8086], ["O", 0.7831, 0.8875, 0.7882], ["O", 0.5449, 0.8833, 0.6314], ["O", 0.3959, 0.8087, 0.8615], ["Zr", 0.1286, 0.0832, 0.8154], ["O", 0.737, 0.5713, 0.6119], ["O", 0.9616, 0.8174, 0.9506], ["O", 0.0429, 0.2018, 0.7723], ["O", 0.3761, 0.5795, 0.8221], ["O", 0.9507, 0.4683, 0.7786], ["O", 0.1475, 0.511, 0.7114], ["O", 0.5785, 0.483, 0.6706], ["O", 0.3592, 0.0833, 0.5955], ["Zr", 0.5828, 0.8045, 0.8794], ["Zr", 0.1763, 0.7465, 0.5847], ["O", 0.0188, 0.9803, 0.776], ["Sc", 0.2494, 0.2344, 0.9059], ["O", 0.6989, 0.9637, 0.8657], ["Zr", 0.4199, 0.1887, 0.8232], ["Zr", 0.4417, 0.9287, 0.5754], ["O", 0.7484, 0.5709, 0.8169], ["O", 0.3633, 0.1236, 0.6766], ["O", 0.6147, 0.3273, 0.5997], ["O", 0.1874, 0.4458, 0.7912], ["Sc", 0.0155, 0.275, 0.639], ["O", 0.2647, 0.1833, 0.7836], ["Zr", 0.9765, 0.0252, 0.5779], ["O", 0.6063, 0.7285, 0.705], ["O", 0.5316, 0.6723, 0.6123], ["O", 0.3363, 0.3874, 0.7173], ["O", 0.6104, 0.107, 0.6035], ["Zr", 0.6784, 0.0496, 0.8028], ["Zr", 0.9543, 0.2382, 0.8967], ["O", 0.2693, 0.7339, 0.7625], ["O", 0.7814, 0.763, 0.6562], ["Zr", 0.7415, 0.229, 0.6326], ["O", 0.9629, 0.8449, 0.8639], ["O", 0.4896, 0.2246, 0.7608], ["O", 0.8624, 0.8979, 0.4924], ["Zr", 0.0515, 0.4632, 0.8374], ["O", 0.8194, 0.6879, 0.7422], ["O", 0.4194, 0.8931, 0.7202], ["O", 0.5831, 0.1624, 0.8511], ["Zr", 0.927, 0.5226, 0.6043], ["O", 0.1567, 0.5892, 0.8682], ["O", 0.0206, 0.7163, 0.7854], ["Zr", 0.4526, 0.7692, 0.6724], ["O", 0.524, 0.7444, 0.9429], ["O", 0.0975, 0.6377, 0.9705], ["O", 0.2114, 0.7974, 0.9068], ["O", 0.8397, 0.1427, 0.5817], ["Zr", 0.7213, 0.5857, 0.686], ["O", 0.5338, 0.5151, 0.5341], ["Sc", 0.7522, 0.5736, 0.8869], ["O", 0.0133, 0.6834, 0.6066], ["O", 0.9363, 0.6039, 0.8672], ["Zr", 0.6844, 0.7638, 0.5959], ["O", 0.882, 0.1808, 0.6758], ["Zr", 0.5473, 0.3768, 0.7296], ["Zr", 0.2552, 0.4892, 0.6522], ["Zr", 0.5585, 0.58, 0.8115], ["O", 0.2418, 0.0627, 0.9505], ["O", 0.9662, 0.497, 0.5391], ["O", 0.0881, 0.4334, 0.6263], ["Zr", 0.9936, 0.5957, 0.7292], ["O", 0.729, 0.4312, 0.7296], ["O", 0.6417, 0.128, 0.9863], ["Zr", 0.1244, 0.8449, 0.7532], ["O", 0.5021, 0.9657, 0.9086], ["O", 0.4865, 0.5395, 0.7498], ["O", 0.847, 0.3336, 0.4944], ["O", 0.7522, 0.7051, 0.535], ["Zr", 0.1889, 0.3078, 0.7463], ["O", 0.344, 0.6231, 0.6855], ["Zr", 0.9922, 0.0923, 0.7198], ["O", 0.0957, 0.129, 0.6122], ["Zr", 0.5485, 0.4916, 0.6017], ["O", 0.8796, 0.3325, 0.9723], ["O", 0.3585, 0.3046, 0.8647], ["O", 0.1113, 0.232, 0.6923], ["O", 0.7461, 0.9562, 0.9511], ["O", 0.6063, 0.3976, 0.8004], ["O", 0.5697, 0.6074, 0.8778], ["Sc", 0.7084, 0.0319, 0.558], ["O", 0.2326, 0.9383, 0.798], ["Sc", 0.3983, 0.8533, 0.7904], ["O", 0.7489, 0.5246, 0.9489], ["O", 0.8913, 0.9395, 0.6975], ["Sc", 0.4847, 0.0679, 0.7247], ["O", 0.457, 0.0361, 0.5204], ["O", 0.9561, 0.1001, 0.9537], ["O", 0.8354, 0.9133, 0.59], ["Zr", 0.7443, 0.8558, 0.7212], ["O", 0.9005, 0.5499, 0.6757], ["O", 0.4857, 0.0149, 0.7957], ["Zr", 0.6258, 0.098, 0.9112], ["O", 0.7964, 0.145, 0.8972], ["O", 0.6523, 0.0073, 0.7336], ["O", 0.0359, 0.0449, 0.5167], ["Sc", 0.9531, 0.8166, 0.6494], ["Zr", 0.8863, 0.9739, 0.9068], ["O", 0.1353, 0.7077, 0.5198], ["O", 0.7697, 0.1968, 0.789], ["Zr", 0.7839, 0.3774, 0.7939], ["Zr", 0.2307, 0.0275, 0.6435], ["O", 0.8613, 0.3569, 0.6189], ["O", 0.3916, 0.384, 0.6215], ["O", 0.3221, 0.8241, 0.5367], ["O", 0.4761, 0.2147, 0.941], ["O", 0.8826, 0.3722, 0.857], ["Zr", 0.852, 0.7338, 0.8145], ["O", 0.0837, 0.9031, 0.61], ["O", 0.6102, 0.8857, 0.5508], ["O", 0.3606, 0.8863, 0.979], ["O", 0.1061, 0.2981, 0.8614], ["O", 0.3027, 0.5306, 0.9398], ["Zr", 0.4667, 0.2132, 0.6266], ["Zr", 0.0521, 0.7209, 0.8983], ["O", 0.1365, 0.9875, 0.7005], ["O", 0.5829, 0.2282, 0.6796], ["O", 0.0576, 0.7484, 0.6987], ["O", 0.3077, 0.8635, 0.6255], ["O", 0.0914, 0.2746, 0.9445], ["O", 0.3763, 0.3645, 0.4962], ["Zr", 0.3081, 0.561, 0.7557], ["Zr", 0.3256, 0.9361, 0.9052], ["O", 0.282, 0.0846, 0.8661], ["O", 0.7547, 0.7466, 0.8767], ["O", 0.007, 0.082, 0.8677]]}, "definitions": "The barrier for holes is the channel's valence edge less the insulator's, and that for electrons is the insulator's conduction edge less the channel's. By our own rule, the glass's valence edge passes over one filled level for every 20 anions, which in oxides usually puts it 0.2 to 0.7 eV under the highest, and with nitrogen can put it further. Its conduction edge passes over up to as many empty levels that are spread over fewer than ten atoms.", "run_times": ["r²SCAN and HSE06 on the channel's crystal in our DFT code (8 atoms): 44 s on 16 vCPUs (Intel Xeon).", "melt, quench and vibrations of the glass with PET-MAD, 6 runs (87 atoms): 1,671 to 1,768 s each on 4 vCPUs (AMD EPYC).", "r²SCAN relaxation of the glass in our DFT code, 6 runs (87 atoms): 64 to 250 s each on 16 vCPUs (AMD EPYC, Intel Xeon).", "levels of the glass in our DFT code, once with HSE06 and twice with dielectric-dependent PBE0, 6 runs (87 atoms): 143 to 413 s each on 16 vCPUs (AMD EPYC).", "melt and quench of the insulator on the channel with PET-MAD, 10 runs (220 atoms): 572 to 1,287 s each on 16 vCPUs (AMD EPYC, Intel Xeon).", "r²SCAN relaxation of the stack in our DFT code, 10 runs (220 atoms): 162 to 373 s each on 16 vCPUs (AMD EPYC, Intel Xeon)."]}